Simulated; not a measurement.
{"material": "Two layers of MoS₂, parallel, under a vertical pressure of 0.5 GPa", "series": ["Two layers of MoS₂, parallel: the vertical pressure changes"], "method": "Plane-wave PAW DFT in VASP, with static nuclei and a dipole correction, for a free-standing stack. It's relaxed in r²SCAN+rVV10 at 380 eV and 12×12 k-points, and again in each of rev-vdW-DF2, optB86b-vdW and LDA, on that method's own lattice. The lattice is the lone layer's. HSE06-D3(BJ) gives single points on the r²SCAN+rVV10 structures, at 350 eV and 9×9 k-points. Levels are generalised Kohn–Sham ones, on the mesh and the lines of symmetry, or for HSE06 on its mesh and at the main method's edges and valleys. Spin–orbit coupling is left out unless it's named, and starts with spin were tried in r²SCAN+rVV10. Each layer's type of structure is assumed, and it may never have been made in that form. The whole upper layer is shifted along the cell's long diagonal, and at each shift only its mean place in the plane is held. Each stacking keeps its symmetry, which in the hollows is threefold. Barriers and stresses are read from a Fourier series through those energies and slopes. The pressure is a constant force on the outermost atoms, whose work the energies include. Real bilayers switch by moving their walls, so the barrier gives no coercive field. The FFT grids are set by hand, so that compared runs share them, and VASP warns wherever one is under its accurate size.", "definitions": "In the eclipsed stacking the facing anions lie over each other, and the hollow ones are a third and two thirds of the cell's long diagonal from it. A stacking's letters are its planes' sites from the bottom, with capitals for the anions and a space between layers. Two layers are parallel if the sites run the same way from the first plane of each to its second. The binding energy is against the layers alone on the same lattice, per area of one interface, and a spacing is between the facing planes of atoms. The potential's step is the electrostatic potential in the vacuum above less that below, and so is positive where the dipole points up. An electron's vacuum level is that much higher below than above. The polarisation is the dipole per area, which is ε₀ times the step. The moved electrons are those that cross the middle of a gap as the layers are put together.", "known_errors": ["Against measurements, r²SCAN+rVV10's mean absolute error, as a share of their mean, is 16% for the steps of BN's and four dichalcogenides' parallel stacks of 2 to 6 layers (chiefly Wang et al., arXiv:2108.07659, and Cao et al., arXiv:2407.20303; 14 values, mostly too low; 18% in changes between like cases, with 13 of 16 the right way; mark met); 2.8% for a BN bilayer's steps up to 1.7 GPa (arXiv:2609.30491; 5 values, mostly too high; 13% in changes between like cases, with 10 of 10 the right way; mark met); 6% for the splittings at K between the layers of WSe₂ (2 values; 36% in changes between like cases, with 1 of 1 the right way; mark met); 7% for bilayers' shear modes (10 values, mostly too low; 29% in changes between like cases, with 4 of 4 the right way; mark met); 6% for their breathing modes (7 values, mostly too low; 48% in changes between like cases, with 5 of 5 the right way; mark met); 51% for a shear wall's width in WS₂ (Weston et al., arXiv:1911.12664, who don't define it; 1 value, too high; mark missed); 0.3% for hexagonal layers' lattice constants, against their bulk crystals' (11 values, mostly too high; 2.2% in changes between like cases, with 53 of 53 the right way; mark met); 1.6% for the distances between layers' middles, against their bulk crystals' (13 values, mostly too high; 3.4% in changes between like cases, with 67 of 67 the right way; mark met). The marks are our own, and were set beforehand.", "Barriers and binding energies weren't checked against measurements. In an early sample of these bilayers, the bridge's energy differs from the RPA's by 6% (40 cases, and 30% at worst) in r²SCAN+rVV10, and by 77% (40 cases, mostly above, and 124% at worst) in HSE06-D3(BJ). Neither the RPA nor HSE06-D3(BJ) has its own spacings, on which that energy depends steeply.", "The LDA has no long-range dispersion. Its binding energies in an early sample of bilayers differ from r²SCAN+rVV10's by 34% (144 cases, mostly below, and 50% at worst).", "In an early sample, Quantum ESPRESSO differs from VASP by 7% (47 cases, mostly below, and at worst −9.9 against +1.9 mV) in the step, and 11% (56 cases, mostly below, and 18% at worst) in the bridge's energy. Each such percentage is the sum of the differences' sizes over the sum of the values'. A later case can differ by more than the sample's worst.", "A Janus layer's own step differs between the codes through Quantum ESPRESSO's potentials, which were made for PBE. In one MoSSe layer its step is 11% under VASP's with PseudoDojo's and 5% over with SG15's, while harder potentials move VASP's by under 2%.", "Band edges and gaps weren't checked against measurements. These methods' gaps, HSE06's included, are usually under a free layer's quasiparticle gap."], "layers_from_the_bottom": [{"layer": "MoS₂", "structure": "trigonal prismatic (H)", "r²SCAN+rVV10": {"own_lattice_constant_A": 3.171, "strain_percent": 0.0, "size_of_its_own_step_V": 0.0}}], "symmetry": "The two hollow stackings are each other's mirror images, with the same energy and opposite dipoles. So only the first is listed, and the bridge and the eclipsed stacking have no vertical dipole.", "lattice_constant_A": {"r²SCAN+rVV10": 3.171, "rev-vdW-DF2": 3.163, "optB86b-vdW": 3.161, "LDA": 3.12}, "stackings": {"first hollow": {"sites": "AbA BcB", "spacing_A": {"r²SCAN+rVV10": 3.049, "rev-vdW-DF2": 2.959, "optB86b-vdW": 2.974, "LDA": 2.834}, "potential's_step_mV": {"r²SCAN+rVV10": -62.2, "rev-vdW-DF2": -70.8, "optB86b-vdW": -67.6, "LDA": -93.6, "HSE06-D3(BJ)": -57.1}, "upward_force_left_on_the_upper_layer_eV_per_A_per_cell": {"HSE06-D3(BJ)": -0.132}, "electrons_moved_up_1e12_per_cm2": {"r²SCAN+rVV10": [1.98]}, "rise_of_the_mean_potential_at_the_atoms_between_the_layers_mV": {"r²SCAN+rVV10": -60.3, "rev-vdW-DF2": -68.8, "rev-vdW-DF2 with spin–orbit coupling": -68.7, "optB86b-vdW": -65.4, "LDA": -90.2, "HSE06": -55.9}, "shear_mode_of_rigid_layers_per_cm": {"r²SCAN+rVV10": 22.9, "rev-vdW-DF2": 24.7, "optB86b-vdW": 24.1, "LDA": 28.1}, "breathing_mode_of_rigid_layers_per_cm": {"r²SCAN+rVV10": 39.5, "rev-vdW-DF2": 40.8, "optB86b-vdW": 40.1, "LDA": 41.8}, "gap_eV": {"r²SCAN+rVV10": 1.249, "rev-vdW-DF2": 1.213, "rev-vdW-DF2 with spin–orbit coupling": 1.187, "optB86b-vdW": 1.242, "LDA": 1.111, "HSE06": 1.661}, "valence_and_conduction_edges_against_the_vacuum_above_eV": {"r²SCAN+rVV10": [-5.698, -4.449], "rev-vdW-DF2": [-5.696, -4.483], "rev-vdW-DF2 with spin–orbit coupling": [-5.693, -4.507], "optB86b-vdW": [-5.666, -4.423], "LDA": [-5.601, -4.49], "HSE06": [-5.942, -4.28]}, "their_places": {"r²SCAN+rVV10": ["Γ, with 46% and 54% on the layers from the bottom", "K, with 100% and 0% on the layers from the bottom"], "rev-vdW-DF2 with spin–orbit coupling": ["Γ, with 46% and 54% on the layers from the bottom", "0.53 of the way from Γ to K, with 63% and 37% on the layers from the bottom"], "HSE06": ["Γ, with 47% and 53% on the layers from the bottom", "K, with 100% and 0% on the layers from the bottom"]}, "splitting_of_the_top_two_filled_levels_at_K_meV": {"r²SCAN+rVV10": 67.0, "rev-vdW-DF2": 77.0, "rev-vdW-DF2 with spin–orbit coupling": 77.0, "optB86b-vdW": 73.0, "LDA": 104.0, "HSE06": 62.0}}, "bridge": {"sites": "midway between the hollows", "energy_over_the_first_hollow_meV_per_cell": {"r²SCAN+rVV10": 17.31, "LDA": 23.35, "HSE06-D3(BJ)": 27.22}, "spacing_A": {"r²SCAN+rVV10": 3.148, "LDA": 2.977}, "upward_force_left_on_the_upper_layer_eV_per_A_per_cell": {"HSE06-D3(BJ)": -0.12}}, "eclipsed": {"sites": "AbA AbA", "energy_over_the_first_hollow_meV_per_cell": {"r²SCAN+rVV10": 84.37, "optB86b-vdW": 84.98, "LDA": 89.24, "HSE06-D3(BJ)": 131.84}, "spacing_A": {"r²SCAN+rVV10": 3.624, "rev-vdW-DF2": 3.562, "optB86b-vdW": 3.567, "LDA": 3.559}, "upward_force_left_on_the_upper_layer_eV_per_A_per_cell": {"HSE06-D3(BJ)": -0.096}}}, "sliding_between_the_hollows": {"change_in_the_step_from_the_first_to_the_second_mV": {"r²SCAN+rVV10": 124.3, "rev-vdW-DF2": 141.7, "optB86b-vdW": 135.2, "LDA": 187.3, "HSE06-D3(BJ)": 114.3}, "half_the_change_in_polarisation_pC_per_m": {"r²SCAN+rVV10": 0.55, "rev-vdW-DF2": 0.627, "optB86b-vdW": 0.599, "LDA": 0.829, "HSE06-D3(BJ)": 0.506}, "methods_agree_on_that_change's_sign": "yes", "barrier_from_the_lower_hollow_meV_per_cell": {"r²SCAN+rVV10": 17.31, "LDA": 23.35}, "barrier_from_the_lower_hollow_meV_per_A2": {"r²SCAN+rVV10": 1.988, "LDA": 2.769}, "largest_shear_stress_out_of_the_lower_hollow_MPa": {"r²SCAN+rVV10": 546.0, "optB86b-vdW": 593.0, "LDA": 785.0}}, "lone_wall_between_opposite_domains": {"model": "These are worked out from each method's sliding curve and the layer's stiffness, by the continuum Frenkel–Kontorova model of two flat sheets that share the strain, and not from a cell with a wall in it. A shear wall runs along the slip, and a tensile one across it. The width is the slip over its steepest gradient.", "layer's_C11_and_C12_N_per_m": {"r²SCAN+rVV10": [144.5, 36.0], "rev-vdW-DF2": [137.9, 32.2], "optB86b-vdW": [138.8, 32.5], "LDA": [146.7, 33.5]}, "shear_wall's_energy_eV_per_nm": {"r²SCAN+rVV10": 1.001, "rev-vdW-DF2": 1.05, "optB86b-vdW": 1.029, "LDA": 1.2}, "shear_wall's_width_nm": {"r²SCAN+rVV10": 3.78, "rev-vdW-DF2": 3.51, "optB86b-vdW": 3.59, "LDA": 3.22}, "tensile_wall's_energy_eV_per_nm": {"r²SCAN+rVV10": 1.633, "rev-vdW-DF2": 1.696, "optB86b-vdW": 1.663, "LDA": 1.932}, "tensile_wall's_width_nm": {"r²SCAN+rVV10": 6.17, "rev-vdW-DF2": 5.67, "optB86b-vdW": 5.81, "LDA": 5.18}}, "r²SCAN+rVV10_along_the_long_diagonal": {"shift_from_the_eclipsed_stacking_A": [0.0, 0.915, 1.831, 2.289, 2.746], "energy_meV_per_cell": [84.37, 52.57, 0.0, 9.81, 17.31], "spacing_A": [3.624, 3.387, 3.049, 3.104, 3.148], "potential's_step_mV": [0.0, -10.5, -62.2, -40.2, 0.0]}, "r²SCAN+rVV10_structure_in_the_first_hollow": {"cell_A": [[2.7463, -1.5856, 0.0], [2.7463, 1.5856, 0.0], [0.0, 0.0, 24.0]], "fractional_positions": {"S": "0.0000 0.0000 0.3067; 0.0000 0.0000 0.4365; 0.3333 0.3333 0.5635; 0.3333 0.3333 0.6933", "Mo": "0.3333 0.3333 0.3716; 0.6667 0.6667 0.6284"}}, "run_times": ["r²SCAN+rVV10 relaxation in VASP, 5 runs (3 to 6 atoms): 48 to 201 s each on 8 vCPUs (AMD EPYC).", "r²SCAN+rVV10 relaxation in VASP, 6 runs (3 to 6 atoms): 91 to 271 s each on 16 vCPUs (AMD EPYC, Intel Xeon).", "r²SCAN+rVV10 single point and bands in VASP (6 atoms): 140 s on 16 vCPUs (AMD EPYC).", "r²SCAN+rVV10 single points in VASP (6 atoms): 605 s on 8 vCPUs (AMD EPYC).", "rev-vdW-DF2 relaxation in VASP, 9 runs (3 to 6 atoms): 22 to 386 s each on 8 vCPUs (AMD EPYC, Intel Xeon).", "rev-vdW-DF2 single point and bands in VASP (6 atoms): 93 s on 8 vCPUs (AMD EPYC).", "rev-vdW-DF2 single point and bands with spin–orbit coupling in VASP (6 atoms): 317 s on 16 vCPUs (AMD EPYC).", "rev-vdW-DF2 single points in VASP (6 atoms): 182 s on 8 vCPUs (Intel Xeon).", "optB86b-vdW relaxation in VASP, 9 runs (3 to 6 atoms): 32 to 262 s each on 8 vCPUs (AMD EPYC, Intel Xeon).", "optB86b-vdW single point and bands in VASP (6 atoms): 104 s on 8 vCPUs (AMD EPYC).", "optB86b-vdW single points in VASP (6 atoms): 216 s on 8 vCPUs (AMD EPYC).", "LDA relaxation in VASP, 9 runs (3 to 6 atoms): 15 to 262 s each on 8 vCPUs (AMD EPYC).", "LDA single point and bands in VASP (6 atoms): 84 s on 8 vCPUs (AMD EPYC).", "LDA single points in VASP (6 atoms): 150 s on 8 vCPUs (AMD EPYC).", "HSE06-D3(BJ) single point in VASP, 3 runs (6 atoms): 354 to 1,041 s each on 32 vCPUs (AMD EPYC, Intel Xeon).", "r²SCAN+rVV10 single points with spin in VASP (6 atoms): 393 s on 8 vCPUs (Intel Xeon).", "r²SCAN+rVV10 single points of the layers, together and alone, in VASP (6 atoms): 144 s on 8 vCPUs (AMD EPYC)."]}